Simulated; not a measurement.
{"formula": "Sr2Cu15Zn2", "space_group": "R-3m", "property": "plasma frequency and Fermi velocity", "method": {"name": "r²SCAN", "program": "The DFT code and BoltzTraP2 26.3.1", "known_error": "In our tests on 28 metals, its plasma frequencies missed the measured ones by 13% in the median and were mostly too high, most of all in the magnets Fe and FeSn, at 1.7 and 2.6 times the measured."}, "notes": ["BoltzTraP2 interpolated the bands from 1794 irreducible k-points. The sums over the Fermi surface are at 300 K, without spin–orbit coupling. The plasma frequency is Drude's, unscreened. All electrons are taken to have one mean free path λ, which isn't calculated. Correlations that make electrons heavier are left out."], "structure": {"cell": {"a": 8.651, "c": 12.604}, "sites": [["Sr", "6c", 0, 0, 0.3483], ["Cu", "9d", 0.5, 0, 0.5], ["Cu", "18f", 0.2897, 0, 0], ["Cu", "18h", 0.1625, 0.8375, 0.1758], ["Zn", "6c", 0, 0, 0.0987]], "relaxed_in": "r²SCAN", "starting_structure": "a calculated one from the Alexandria database"}, "values": {"plasma_frequency_eV": 4.72, "rms_fermi_velocity_1e5_m_per_s": 5.96, "resistivity_times_mean_free_path_1e-16_ohm_m2": 14.1, "lowest_plasma_frequency_eV": 4.35, "highest_plasma_frequency_eV": 5.39, "resistivity_times_mean_free_path_along_best_axis_1e-16_ohm_m2": 11.5, "resistivity_times_mean_free_path_along_worst_axis_1e-16_ohm_m2": 15.8}, "ground_state": {"method": "r²SCAN", "program": "dft", "energy_above_hull_meV_per_atom": 28, "magnetic_order": "none"}, "notes_on_the_results": {"notes": ["The plasma frequency is 4.35 eV in the ab plane and 5.39 along c, with a root mean square of 4.72. On their own k-mesh, these sums have 0.34 states per eV and atom at the Fermi level.", "The resistivity times λ is 15.8 × 10⁻¹⁶ Ω m² in the ab plane and 11.5 along c, with a harmonic mean of 14.1."]}, "run_times": {"this_property": ["r²SCAN single point with band energies, 13 runs (19 atoms, 175 k-points): from 18 s (bands at 44 k-points) to 2.7 min (bands at 449 k-points) on 16 vCPUs, summing to 16 min.", "BoltzTraP2, band interpolation and Boltzmann transport, 5 runs (19 atoms, 7 bands): from 5 s (44 irreducible k-points) to 26 s (1,794 irreducible k-points) on 4 vCPUs (AMD EPYC), summing to 52 s.", "Together these used 4.4 vCPU-hours."]}}